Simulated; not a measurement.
{"formula": "PtGeSe4", "space_group": "C2/m", "property": "spin–orbit splittings at the band edges", "method": {"name": "r²SCAN with spin–orbit coupling", "program": "dft", "known_error": "In our tests on 11 semiconductors with no atom heavier than tellurium, r²SCAN's split-off energies were typically 5% under the measured ones (in Carrier and Wei, arXiv:cond-mat/0403409), while its gaps are usually too narrow, and its spin splittings have had only one test against measurement (Sakano et al., arXiv:1205.3005)."}, "notes": ["The bands, and so the gap, were made self-consistent with spin–orbit coupling, with no atom moved.", "The crystal has an inversion, which with time reversal keeps every level twofold, so no band's spins are split.", "Coordinates of k are in the reciprocal axes of the conventional cell."], "caution": "The crystal's structure or ground state is in some doubt; see the notes after the results.", "structure": {"cell": {"a": 11.787, "b": 3.66, "c": 6.29, "beta": 100.46}, "sites": [["Pt", "2a", 0, 0, 0], ["Ge", "2d", 0, 0.5, 0.5], ["Se", "4i", 0.124, 0, 0.3679], ["Se", "4i", 0.382, 0, 0.1223]], "relaxed_in": "r²SCAN+rVV10", "starting_structure": "a calculated one from the Alexandria database"}, "values": {"r²SCAN_gap_without_the_coupling_eV": 0.73, "r²SCAN_gap_with_the_coupling_eV": 0.68, "valence_top_at": "Γ", "conduction_bottom_at": "zone-boundary point k = (0.5, 0.5, −0.5)", "valence_spin_splitting_meV": 0, "valence_spin_splitting_coefficient_α_eV_Å": 0, "conduction_spin_splitting_meV": 0, "conduction_spin_splitting_coefficient_α_eV_Å": 0}, "ground_state": {"method": "r²SCAN+rVV10", "program": "dft", "energy_above_hull_meV_per_atom": 0, "magnetic_order": "none"}, "notes_on_the_results": {"notes": ["Without the coupling, neither edge is a threefold level that lies clear of the other bands, so no split-off energy is given.", "The remaining notes are on the crystal's structure and ground state.", "At its size, the gap in r²SCAN+rVV10 is typically 20 to 40% too narrow, by our tests, and can be under half the real one."]}, "run_times": {"this_property": ["r²SCAN single point, 2 runs (6 atoms): 3 s (80 k-points) and 8 s (288 k-points) on 4 vCPUs (AMD EPYC).", "r²SCAN single point with band energies (6 atoms, 200 k-points, bands at 282 k-points): 6 s on 16 vCPUs (AMD EPYC).", "r²SCAN single point with band energies, 2 runs (6 atoms, 200 k-points): 8 s (bands at 50 k-points) and 9 s (bands at 15 k-points) on 4 vCPUs (AMD EPYC).", "r²SCAN+SOC single point with band energies (6 atoms, 120 k-points, with a search for the band edges): 86 s on 16 vCPUs (AMD EPYC).", "Together these used 26 vCPU-minutes."]}}